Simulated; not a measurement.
{"formula": "CrPdPt2", "space_group": "P4/mmm", "property": "altermagnetism and spin splitting", "method": {"name": "r²SCAN", "program": "dft", "known_error": "Its classing of a given order agreed with a second analysis for all 137 antiferromagnets in our tests, so it is as sure as the calculated order and structure."}, "notes": ["In the calculated order, spins are opposed in all of the Cr–Cr pairs at 2.74 Å and in none at 3.88 Å. The real crystal's pattern can be another.", "The values leave out spin–orbit coupling.", "The remaining notes are on the crystal's structure and ground state.", "r²SCAN can give a metal moments that are too large, or that the real one lacks, and can choose the wrong order."], "structure": {"cell": {"a": 2.742, "c": 7.769}, "sites": [["Cr", "1a", 0, 0, 0], ["Pd", "1b", 0, 0, 0.5], ["Pt", "2h", 0.5, 0.5, 0.2346]], "relaxed_in": "r²SCAN", "starting_structure": "a calculated one from the Alexandria database"}, "values": {"is_altermagnet": false, "largest_spin_moment_within_a_sphere_μB": 2.8}, "ground_state": {"method": "r²SCAN", "program": "dft", "energy_above_hull_meV_per_atom": 0, "magnetic_order": "antiferromagnetic"}, "notes_on_the_results": {"notes": ["It isn't an altermagnet, since a translation takes one spin's atoms to the other's, which makes the two spins' bands the same at every k-point. None of the orders that were searched is one."]}}